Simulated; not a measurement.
{"formula": "SrCu4Zn9", "space_group": "I4/mcm", "property": "relaxed structure and formation energy", "method": {"name": "r²SCAN", "program": "dft", "known_error": "On alloys and other crystals with few anions or none in our tests, it missed measured formation enthalpies by 0.05 eV per atom and volumes by 1.5% on average. Its competing phases and elements may have used any of our builds. Put on one zero, their energies agreed within 0.13 meV per atom in nine of ten, but about one magnetic run in fifty ended in another state."}, "notes": ["A learned potential took the relaxation's first steps, and DFT finished it. No distortion of lower symmetry was looked for, except any that an order of spins or orbitals brings, so the crystal may be unstable against one.", "The hull is built from a list of measured and predicted phases of these elements, in the same method. Most of those were relaxed by a learned potential and then loosely by DFT, which in a few left the potential's cell as it was.", "In our tests the cohesive energies of 22 transition metals missed by 0.4 eV per atom on average, and a compound carries its elements' errors in proportion.", "The states at the Fermi level are averaged over about 0.1 eV.", "A label such as Zn1 counts that element's sites, in the structure's order.", "The formation energy is relative to fcc Sr (ferromagnetic in r²SCAN, unlike the real metal; the moments lower that metal by about 8 meV per Sr atom), fcc Cu and hcp Zn.", "Our list of phases has no other structure of this formula, so none was compared."], "values": {"formation_energy_eV_per_atom": -0.194, "energy_above_hull_meV_per_atom": 0, "cohesive_energy_eV_per_atom": 2.38, "band_gap_eV": 0.0, "states_at_fermi_level_per_eV_per_atom": 0.41, "unenhanced_sommerfeld_coefficient_mJ_per_K2_per_mol_of_atoms": 0.97, "density_g_per_cm3": 7.32, "volume_Å3_per_atom": 15.07, "magnetic_order": "none", "dimensions_of_bonding": 3, "is_polar": false, "nearest_neighbours_Å": {"Cu–Zn": 2.48, "Zn–Zn": 2.53, "Sr–Zn": 3.43}, "neighbours": {"Sr": "16 Zn (8 at 3.43 and 8 at 3.45 Å) and 8 Cu at 3.52 Å", "Cu": "9 Zn at 2.48 to 2.72 Å, 1 Cu at 2.64 Å and 2 Sr at 3.52 Å", "Zn1": "4 Cu at 2.49 Å and 8 Zn (4 at 2.58 and 4 at 2.64 Å) [icosahedron]", "Zn2": "6 Zn at 2.53 to 2.80 Å, 4 Cu (2 at 2.57 and 2 at 2.64 Å) and 2 Sr at 3.45 Å", "Zn3": "4 Cu (1 at 2.48, 1 at 2.53 and 2 at 2.72 Å), 6 Zn at 2.61 to 2.98 Å and 2 Sr at 3.43 Å [1 more Zn at 3.37 Å]"}, "lowest_mixture_of_other_formulas": [{"formula": "SrCu2Zn9", "space_group": "I4_1/amd", "share_of_atoms": 0.762, "formation_energy_eV_per_atom": -0.216, "structure_is_from": "Alexandria"}, {"formula": "Cu3Zn", "space_group": "Pm-3m", "share_of_atoms": 0.191, "formation_energy_eV_per_atom": -0.076, "structure_is_by_analogy": true}, {"formula": "SrCu2Zn3", "space_group": "Cmcm", "share_of_atoms": 0.048, "formation_energy_eV_per_atom": -0.209, "structure_is_from": "Alexandria"}], "energy_above_that_mixture_meV_per_atom": -5}, "structure": {"cell": {"a": 8.449, "c": 11.818}, "sites": [["Sr", "4a", 0, 0, 0.25], ["Cu", "16l", 0.1762, 0.6762, 0.1118], ["Zn", "4d", 0, 0.5, 0], ["Zn", "16k", 0.0647, 0.2012, 0], ["Zn", "16l", 0.1248, 0.6248, 0.3153]], "relaxed_in": "r²SCAN", "before_relaxation": {"source": "a guess, made by putting other elements into another crystal's structure, and relaxing or resizing it with learned potentials", "space_group": "I4/mcm", "cell": {"a": 8.418, "c": 11.837}, "sites": [["Sr", "4a", 0, 0, 0.25], ["Cu", "16l", 0.1756, 0.6756, 0.1125], ["Zn", "4d", 0, 0.5, 0], ["Zn", "16k", 0.0648, 0.2011, 0], ["Zn", "16l", 0.1249, 0.6249, 0.3159]]}}, "notes_on_the_results": {"notes": ["The relaxed crystal is itself among the listed phases, one built by analogy with a form of BaCu₄Zn₉.", "No lower state came from starting with parallel or opposed spins."]}, "run_times": {"relaxation_and_ground_state": ["The learned potential PET-MAD, first guess at the structure, which DFT may not use (28 atoms): 20 s on 4 vCPUs (AMD EPYC).", "r²SCAN single point, 3 runs (28 atoms): from 19 s (75 k-points, light settings) to 43 s (3×3×3 k-mesh, spin-polarised) on 4 vCPUs (Intel Xeon), summing to 83 s.", "r²SCAN single point, 9 runs: from 7 s (28 atoms, 75 k-points, spin-polarised, light settings) to 34 s (28 atoms, 6×6×6 k-mesh) on 16 vCPUs, summing to 2.9 min.", "r²SCAN relaxation, 2 runs (28 atoms): 27 s (5×5×5 k-mesh, 5 steps) and 30 s (6×6×6 k-mesh, 4 steps) on 16 vCPUs (Intel Xeon).", "r²SCAN single point with band energies (28 atoms, 5×5×5 k-mesh, bands at 59 k-points): 52 s on 16 vCPUs (Intel Xeon).", "Together these used 83 vCPU-minutes."]}}